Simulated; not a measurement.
{"formula": "CeCdAsN", "space_group": "P4/nmm", "property": "Bader charges", "method": {"name": "r²SCAN, with Bader's analysis of the density", "program": "our DFT code", "known_error": "In our tests on over 100 crystals, our DFT code's and VASP's mean charges of an element differed by 0.01 e in the median, and by about 0.3 e at most, in perchlorates, where our DFT code's match a calculation with all the electrons."}, "notes": ["A Bader charge is not an oxidation state: in a salt it's usually smaller, and in an alloy it also counts how the atoms share the space.", "Our own script averages the atoms' charges, and gives any maximum of the density on a bond between two like atoms of a non-metal or metalloid to those atoms."], "caution": "The crystal's structure or ground state is in some doubt; see the notes after the results.", "values": {"mean_charges_e": {"Ce": 1.99, "Cd": 0.4, "As": -0.95, "N": -1.44}, "mean_basin_volumes_Å3": {"Ce": 18.6, "Cd": 19.0, "As": 27.5, "N": 13.3}}, "structure": {"origin_choice": 2, "cell": {"a": 4.122, "c": 9.219}, "sites": [["Ce", "2c", 0.25, 0.25, 0.3853], ["Cd", "2a", 0.75, 0.25, 0], ["As", "2c", 0.25, 0.25, 0.8017], ["N", "2b", 0.75, 0.25, 0.5]], "relaxed_in": "r²SCAN", "starting_structure": "a calculated one, made by putting other elements into a structure from the Materials Project or the Crystallography Open Database and relaxing it with the learned potential PET-OMat"}, "ground_state": {"method": "r²SCAN", "program": "our DFT code", "energy_above_hull_meV_per_atom": 0, "magnetic_order": "none"}, "notes_on_the_results": {"notes": ["The remaining notes are on the crystal's structure and ground state.", "In r²SCAN, a gap as narrow as this crystal's is often half the real one, or less."]}, "run_times": {"this_property": ["Our DFT code, r²SCAN single point with Bader charges (8 atoms, 256 k-points): 14 s on 4 vCPUs (AMD EPYC)."]}}